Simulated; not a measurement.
{"formula": "PdCrSbO6", "space_group": "P4_2nm", "property": "electronic permittivity and Born charges", "method": {"name": "HSE06 perturbation theory, with the ions held, on the structure from r²SCAN+U (U = 1 eV on Cr), in its magnetic order", "program": "dft", "known_error": "In our tests of HSE06 on 15 magnetic insulators, beside four in which it gave no value or didn't finish, the electronic permittivity was typically 6% from the measured one, and no crystal's mean error was much over 10%, except in two compounds of Eu, whose values were 20 and 51% too high."}, "notes": ["The structure's stability wasn't tested in HSE06.", "The values leave out spin–orbit coupling.", "The remaining notes are on the crystal's structure and ground state.", "In our tests on oxides, the gap in r²SCAN with a U missed measured ones by 0.5 eV on average, and was about as often too wide as too narrow.", "r²SCAN+U can choose the wrong magnetic order, or give one to a crystal that really has none."], "caution": "Some of these results are doubtful; see the notes after them.", "structure": {"cell": {"a": 4.572, "c": 9.241}, "sites": [["Pd", "2a", 0, 0, 0], ["Cr", "2a", 0, 0, 0.333], ["Sb", "2a", 0, 0, 0.6658], ["O", "4c", 0.1925, 0.1925, 0.1689], ["O", "4c", 0.1924, 0.1924, 0.4993], ["O", "4c", 0.1946, 0.1946, 0.8315]], "relaxed_in": "r²SCAN+U (U = 1 eV on Cr)", "starting_structure": "a calculated one from the Alexandria database"}, "values": {"electronic_permittivity": null, "refractive_index": null, "principal_refractive_indices": null, "birefringence": null, "reflectance_below_the_gap": null, "electronic_polarisability_Å3_per_formula_unit": null, "electronic_permittivity_tensor": null, "born_charges_e": null}, "ground_state": {"method": "r²SCAN+U", "program": "dft", "energy_above_hull_meV_per_atom": 7, "magnetic_order": "antiferromagnetic"}, "notes_on_the_results": {"notes": ["The numbers that follow are only as calculated, and are too unsure to count as results. The response to a field didn't converge with the k-points of our usual mesh, and a run on a finer one gave no result.", "Electronic permittivity ε∞, with the ions held: 5.76 in the plane of a and b and 6.92 along c, with a mean of 6.15. Well below the gap and above the vibrations, the mean gives a refractive index of 2.480, and the birefringence is 0.231, with the higher index for a field along c.", "Born charges in e, as means over directions: Pd +3.64 (principal values +2.35, +4.14 and +4.43), Cr +3.37 (principal values +2.39, +3.66 and +4.08), Sb +5.56 (principal values +4.51, +5.64 and +6.53), O1 −2.14 (principal values −3.16, −2.30 and −0.97), O2 −2.16 (principal values −3.74, −1.74 and −1.01), O3 −1.99 (principal values −2.94, −1.99 and −1.02).", "Where the gap without exact exchange is narrow or closed, as it is here, HSE06's electronic permittivity can be far off."]}, "run_times": {"this_property": ["HSE06 single point (36 atoms, 32 k-points, spin-polarised): 2.4 min on 16 vCPUs (Intel Xeon).", "HSE06 DFPT permittivity and Born charges with their ground state (36 atoms, 32 k-points, spin-polarised): 67 min on 32 vCPUs (Intel Xeon).", "PBEsol+U single point (36 atoms, 32 k-points, spin-polarised): 25 s on 4 vCPUs (AMD EPYC).", "PBEsol+U single point (36 atoms, 100 k-points, spin-polarised): 13 s on 16 vCPUs (AMD EPYC).", "PBEsol+U single point with band energies, 3 runs (36 atoms, 100 k-points, spin-polarised): from 35 s (bands at 24 k-points) to 57 s (bands at 39 k-points) on 16 vCPUs (Intel Xeon), summing to 2.4 min.", "HSE06 DFPT permittivity and Born charges with their ground state, with its SCF unconverged, 2 runs (36 atoms, 147 k-points, spin-polarised): 5.4 to 10 min each on 32 vCPUs (Intel Xeon).", "Together these used 45 vCPU-hours."]}}